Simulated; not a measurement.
{"step": "Mo((CH3)3CNH)((CH3)3CN)N* + H* → Mo((CH3)3CN)N* + (CH3)3CNH2*", "face": "β-Mo₂N(001)", "about": "Part of a network of reactions for the thermal atomic layer deposition of Mo2N on itself. The slab was cut from the crystal at rev-vdW-DF2's lattice (a = 4.244, c = 7.987 Å), and is 10.3 Å thick, with its lowest 67% of atoms held and Mo and N outermost. In rev-vdW-DF2 it had the lowest surface energy of 12 endings with the film's own formula, of 8 low-index faces that aren't polar, each in its smallest cell. In rev-vdW-DF2's tests of this slab with Cl, CO and an adatom, a finer k-mesh than the energies' moved an energy of adsorption by up to 0.03 eV (1.3%), a wider cell (where the site was the same) by 0.01 eV (0.4%), and more held layers by 0.01 eV (0.6%), where the percentages are of those energies' mean size. In rev-vdW-DF2 3.5% of the bulk crystal's phonon modes are imaginary, down to 125i cm⁻¹, so it may distort, though this slab didn't. By that functional's static energies this ending would take up more N wherever the film is stable, so a lone fragment here binds to a face that would probably be partly covered. Vibrations are taken on a rigid slab, so by the reduced mass the stretch of a bond to one of its N, other than H's, can be a quarter or more too low. The film is taken to be this form of the crystal, though it may grow in another, or be amorphous.", "method": "Plane-wave PAW DFT in our DFT code. rev-vdW-DF2 made the structures and vibrations, from starts that learned potentials proposed, and r²SCAN+rVV10, optB88-vdW and RPBE are single points on those structures. optB88-vdW is close kin to rev-vdW-DF2, so their agreement shows little, and RPBE has no dispersion, so it binds large fragments too weakly. A star marks what is adsorbed. Each fragment is alone in its cell on a clean face, where a film that grows is crowded and rough. Energies are electronic, with no zero-point energy unless they say so. The slab is Mo108N54, with its lowest 108 atoms held, in a cell of 1.62 nm² by 30 Å, with a dipole correction. Its k-mesh is 2×2 shifted for structures and 2×2 shifted for energies, which are extrapolated from a Gaussian smearing of 0.2 eV. Each energy had a search for lower electronic states. rev-vdW-DF2's also tested for a magnet, and the other methods have spin only where it found one. Wavenumbers are with the slab held still, so by the reduced mass the stretch of a bond to one of its atoms is too low, by up to about half where that atom is much the lighter. Reactants and products are each at their lowest found, and apart, from runs that aren't among those timed here. Atoms count as bonded within 1.22 times the sum of their covalent radii plus 0.1 Å, and hollows of different stacking aren't told apart.", "search": "The learned potential PET-MAD began 36 scans and 80 guesses with the bonds half made, and refined the lowest. Another learned potential climbed from 32 copies of the lowest tops. A second search began from a low pose of Mo((CH3)3CNH)((CH3)3CN)N* that DFT had relaxed. DFT tried 3 of the lowest paths, and a lower one may exist. Moves between sites and conformers are taken to be faster than the step. One calculator jumped between all these structures, which is the likely cause of any warning on its trajectory's energy.", "known_errors": ["Against 15 barriers of small molecules on Ru, Rh, Ir and NiAl, derived from measurements (three are those of functionals that match molecular beams, one of them RPBE), the mean absolute error was 0.41 eV (46% of the mean size) in rev-vdW-DF2, 0.50 (55%) in r²SCAN+rVV10, 0.35 (39%) in optB88-vdW and 0.16 (18%) in RPBE. On average rev-vdW-DF2 put the 7 from the gas 0.56 eV (77%) too low, the 5 splittings on the surface 0.29 eV (31%) too low and the 3 recombinations 0.28 eV (22%) too high. In rev-vdW-DF2, 29 differences between them of over 0.2 eV (0.87 on average) were 58% off, and 86% had the right sign. So rev-vdW-DF2 missed our pass mark (0.2 eV and 25%, with differences under 50% off and 85% right in sign). RPBE met it. Trends between faces are barely tested. No measured case had a halogen, a precursor or a large ligand, or was on Mo or a silicide.", "In all 26 whole reactions that were checked against tabulated enthalpies (of metal halides, carbonyls and RuO₄), all four methods put the way from the gaseous precursor to the film too far uphill, by a mean 1.6 to 1.9 eV a molecule (47% to 57% of the mean size). Their spread doesn't show this error, and how it's shared among the steps is unknown.", "A random 162 steps were searched again on PET-MAD alone, about three times as hard and from another seed. In rev-vdW-DF2 its top was over 0.1 eV lower (about 14% of a typical barrier) in 24, and that much higher in 11. Only 10 of the lower ones were converged saddles that lead to the products, and those were at most 0.5 eV lower.", "As a test of the program alone, VASP made r²SCAN+rVV10 single points on the same structures for 1099 steps of smaller fragments without spin. Its barriers differed from our DFT code's by a mean 0.004 eV (0.6% of their mean size), and by at most 0.03."], "outcome": "On the lowest proposed path DFT couldn't converge this step's saddle, so the barrier is only an estimate, which may be too high or too low. The top is no stationary point: DFT relaxed it with its reacting coordinates held where PET-MAD's path was highest, and with springs on any other bond within the adsorbate that was about to part. Its distances from the slab were held too, as a first relaxation slid away from that point or was otherwise unsound. ", "reaction_energy_eV": {"rev-vdW-DF2": 0.82, "r²SCAN+rVV10": 0.85, "optB88-vdW": 0.81, "RPBE": 0.58, "range": "0.27 eV, 35% of their mean size (0.04 eV without RPBE)", "signs": "agree"}, "in_rev-vdW-DF2": {"apart": {"Mo((CH3)3CNH)((CH3)3CN)N*": "Mo to 4 Mo; N to 1 Mo (×3)", "H*": "H to 4 Mo", "Mo((CH3)3CN)N*": "Mo to 4 Mo; N to 1 Mo (×2)", "(CH3)3CNH2*": "N to 1 Mo"}, "at_the_top": {"bonds_to_the_slab_Å": {"Mo1–Mo(s)": [2.57, 2.64, 3.1, 3.31], "N30–Mo(s)": [2.01], "N31–Mo(s)": [2.1, 2.13], "H32–Mo(s)": [1.96, 1.97]}, "own_bonds_Å": {"C2–C6": 1.54, "C6–C7": 1.55, "C6–C11": 1.53, "Mo1–N15": 2.48, "C6–N15": 1.47, "C17–C21": 1.54, "C21–C22": 1.54, "C21–C26": 1.54, "Mo1–N30": 1.9, "C21–N30": 1.46, "Mo1–N31": 1.82}, "bader_charge_e": -1.46, "bader_charges_e": {"Mo1": 1.32, "C2": 0.02, "C6": 0.39, "C7": -0.01, "C11": 0.02, "N15": -1.09, "C17": 0.02, "C21": 0.38, "C22": 0.01, "C26": 0.01, "N30": -1.14, "N31": -1.19}, "work_function_eV": {"clean": 4.16, "with_it": 3.58}, "d_band_centre_of_the_bonded_atoms_when_clean_eV": -0.32, "largest_move_of_a_slab_atom_Å": 0.21, "wavenumbers_cm-1": "124i 32 43 51 59 65 73 78 122 127 141 171 190 199 220 238 243 275 280 283 311 322 328 330 355 359 378 385 401 428 472 487 493 501 650 736 762 772 851 866 880 889 897 912 916 919 923 984 993 999 1003 1008 1133 1154 1156 1182 1189 1192 1286 1300 1303 1323 1339 1354 1363 1401 1412 1414 1421 1429 1429 1432 1440 1443 1446 1449 1461 2785 2805 2873 2913 2921 2928 2958 2961 2970 2980 2987 2991 2998 3001 3001 3003 3008 3019 3380"}}, "notes": ["Whatever has over nine atoms other than H is in a wider cell than the rest. Each energy is taken against its own cell's clean slab."], "doubts": ["Some of these results are doubtful; see the notes after them."], "notes_on_the_results": {"doubts": ["Mo((CH3)3CN)N* had the program's warning on its electronic state: density in vacuum."]}, "run_times": ["a search for a fragment's poses with the learned potential PET-MAD (193 atoms): 1,756 s on 16 vCPUs (AMD EPYC).", "a search for a step's saddles with the learned potential PET-MAD, 2 runs (194 atoms): 8,551 to 10,715 s each on 16 vCPUs (AMD EPYC, Intel Xeon).", "rev-vdW-DF2 search for a saddle and its ends in our DFT code, with the learned potential PET-MAD choosing the steps, 2 runs (194 atoms): 11,178 to 31,343 s each on 16 vCPUs (AMD EPYC, Intel Xeon).", "rev-vdW-DF2 relaxation of a slab in our DFT code (162 atoms): 446 s on 16 vCPUs (Intel Xeon).", "rev-vdW-DF2 single point on a slab in our DFT code, with a search for lower electronic states, 3 runs (162 to 194 atoms): 199 to 755 s each on 16 vCPUs (AMD EPYC, Intel Xeon).", "r²SCAN+rVV10 single point on a slab in our DFT code, with a search for lower electronic states, 2 runs (162 to 194 atoms): 310 to 519 s each on 16 vCPUs (AMD EPYC, Intel Xeon).", "optB88-vdW single point on a slab in our DFT code, with a search for lower electronic states, 2 runs (162 to 194 atoms): 121 to 157 s each on 16 vCPUs (AMD EPYC, Intel Xeon).", "RPBE single point on a slab in our DFT code, with a search for lower electronic states, 2 runs (162 to 194 atoms): 101 to 329 s each on 16 vCPUs (Intel Xeon).", "searches for saddles and their ends with a learned potential, and not DFT (194 atoms): 44 s on one shared H100.", "rev-vdW-DF2 relaxation of a held top in our DFT code, with the learned potential PET-MAD choosing the steps (194 atoms): 393 s on 16 vCPUs (AMD EPYC).", "rev-vdW-DF2 force constants of an adsorbate by finite differences in our DFT code, 6 runs (194 atoms): 1,574 to 2,190 s each on 16 vCPUs (AMD EPYC, Intel Xeon)."]}